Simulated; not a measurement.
{"title": "Selective deposition: HfCl₄ [hafnium tetrachloride] on a layer of the inhibitor AcOH [acetic acid] on amorphous Si₃N₄ with 4.3 NH₂ and 4.3 NH per nm²", "layer": {"each_molecule_binds_by": "AcOH + NH₂* → C₂H₃O₂* + NH₃", "molecules_in_the_full_cell": 5, "molecules_per_nm2": 4.3, "note": "The layer is taken as given here, whether or not it would form and last at a process's temperature."}, "notation": "A star marks what is bound to the surface, and an inhibitor's group is written as its formula in square brackets.", "series": [{"series": "Selective deposition: HfCl₄ [hafnium tetrachloride] on a layer of AcOH [acetic acid] on each surface", "what_changes": "the surface"}, {"series": "Selective deposition: each precursor on a layer of AcOH [acetic acid] on amorphous Si₃N₄ with 4.3 NH₂ and 4.3 NH per nm²", "what_changes": "the precursor"}, {"series": "Selective deposition: HfCl₄ [hafnium tetrachloride] on a layer of each inhibitor on amorphous Si₃N₄ with 4.3 NH₂ and 4.3 NH per nm²", "what_changes": "the inhibitor"}], "method": {"slab": "The slab was cut from a glass that learned NEP potentials quenched from the melt, and that r²SCAN+rVV10 relaxed to zero stress. Its lower part is held, and the cut bonds there are capped with H. The learned PET-MAD-S 1.6 annealed both the glass and the slab's top, and r²SCAN+rVV10 then chose among several forms. Learned potentials proposed the layer's packing. For this record DFT relaxed all but the 39 held atoms of the slab's 125 (Si₃₁C₁₀H₃₃N₄₁O₁₀), in a periodic cell of 10.73 by 10.87 Å at 87° (1.16 nm²) that is 27.5 Å high. Those atoms and that height are the full layer's.", "dft": "Plane-wave PAW DFT, with a cutoff of 540 eV (around which the plane waves fade out), the Γ point alone, Gaussian smearing of 0.01 eV and a dipole correction. Each gas is one molecule in a box, at the same cutoff. Structures were converged on r²SCAN+rVV10's own forces, to 0.05 eV/Å, or at worst 0.1, unless a doubt says otherwise, by our optimiser, in which a learned potential only chooses the next point. Each energy is then a single point with a search for lower electronic states, magnetic ones included. The values in HSE06-D3(BJ), optB88-vdW, rev-vdW-DF2 and ωB97M-V are such single points on r²SCAN+rVV10's structures, and not those methods' own minima or saddles.", "search": "The structures were proposed by the potential PET-MAD (PET-MAD-S 1.6, learned from r²SCAN without spin), with D3(BJ) added. For binding, the whole precursor was dropped on the layer from up to 32 starts, and the lowest were briefly annealed with the layer. A reaction's own start counts as bound too, unless the potential's way in to it has a hump that would hinder it. A lower start behind such a hump is noted, or listed as a reaction if it binds by over 1.8 eV. Each search's energies count from the lowest, in DFT, of a few forms of the layer alone, among them any lower one that it had itself made. These reactions were searched, unless a note says otherwise: the sort that is fastest on the clean face and up to two others, at the roomiest places that the layer leaves, and the likeliest of a few sorts of attack on the inhibitor. For each, the precursor was lowered into the layer from up to 32 starts, held with its bonds half made, and annealed. The lowest structures were climbed to saddles, or scanned along those bonds. Where the top was low, the precursor was also drawn back out by stages, to look for a higher point on its way in. DFT then converged the best path's top and its products, but didn't follow the path between them. A saddle has a negative curvature in DFT along the reacting bonds, and may have soft unstable motions besides. Where none was reached, the top is a structure that springs held, without the springs' energy, which can lie above or below the true saddle. Where the way in has a top too, the values are for the one whose free energy at 500 K is estimated to be higher, and each rate takes whichever is higher by its own method and temperature. A second learned potential also annealed some of the best structures, and its structure is used where DFT found that clearly lower. A lower pose or path, or another reaction altogether, may exist.", "states": "All of these are r²SCAN+rVV10's, unless a key names another method. An atom's number is its place in the cell, and a bonded neighbour is any atom within about 1.3 times the sum of the covalent radii, which at a saddle can be a mere contact. Energies count from the surface before the step, with any arriving gas far away. A slab's gap and edges are those of the whole thin slab at its k-points, surface states and underside included, so they aren't the material's own. The dipole is the whole cell's, and is positive where its positive end is on top. The room above a site is the mean distance to the inhibitors' nearest heavy atom from points 1.5, 3 and 4.5 Å above it, each counted up to 6 Å. Positions are those of the precursor and the atoms that hold it, with the vacuum along +z.", "rates": "Rates are by transition-state theory, from each named method's energies on r²SCAN+rVV10's structures, with a value for each temperature. The spread is the range of the methods' logarithms. rev-vdW-DF2 and optB88-vdW are close kin, so their agreement shows little. Gases are ideal, with their translation, rigid rotation, symmetry number and spin. Calculated vibrations are r²SCAN+rVV10's harmonic ones, of the whole molecule and of the surface's light atoms that it engages. A small imaginary one counts as real, and any under 50 cm⁻¹ is raised to that. Vibrations from the clean face are r²SCAN+rVV10's harmonic ones for the same sort of state without the inhibitor, so they leave out any entropy that crowding takes. Estimated vibrations come from a rule of ours, which turns a gas's rigid motions into soft vibrations and is fitted to calculated ones, so their prefactors are only typical ones. On 919 calculated states, most of them outside that fit, it misses the free energy's thermal part by 12% on average (about 13-fold in a rate at 280 °C), and by far more with bulky ligands, so it's shifted to match a like calculated state where there is one. Every site is taken to cover 0.2 nm², to match the calculated one, to ignore its neighbours and to trap each molecule that strikes it while it's empty. Desorption follows from that by detailed balance. “At once” marks a constant over kT/h, about 10¹³ s⁻¹, where this theory fails and no spread is given. A reaction's rate is how fast an unreacted site is converted for good, if that were its only reaction. A product can fall back until its by-product leaves, or until a further step uses it up, which is assumed to take a second. Only the time that a site spends unreacted is counted, so a rate can exceed that step's. The rate includes the wait for a molecule, so it can't exceed the collisions, and methods that all reach that limit may still differ on the barrier. Tunnelling, other conformers and a weakly bound molecule's free gliding are left out, so the spread isn't the whole error. These are single steps on an ideal face, and not rates of growth."}, "known_errors": ["This method's transition states missed our check against measurements: r²SCAN+rVV10 put 18 of 19, mostly of small molecules on silicon and metals, lower against the gas than experiments do, and was off by 0.38 eV on average (76% of their mean size, or 3.7 decades in a rate at 250 °C), and rev-vdW-DF2 by 0.30 eV (59%). A second check judged r²SCAN+rVV10's mean errors by pass marks that we fixed beforehand. Its measurements are mostly of small molecules, and its desorptions mostly of weakly bound ones, near 200 K. The 55 free-energy barriers to desorption from metals were 22% off, mostly too high, which passes, but is no better than guessing one value for all (rev-vdW-DF2 was 30% off, mostly too low, and misses). Without Au and Ag r²SCAN+rVV10's error is 32%, which would miss. The 31 on bare oxides and graphite were 18% off, which passes (rev-vdW-DF2 was 29% off, and misses). The 20 prefactors of desorption were 1.5 decades off, mostly too high, which only just passes, but is no better than guessing one value for all. The 16 free-energy barriers to a first reaction on metals were 26% off, mostly too low, which misses (rev-vdW-DF2 was 26% off, mostly too low, and misses). The 14 free-energy barriers to a layer's decomposition on metals were 51% off, mostly too high, which misses, and is no better than guessing one value for all (rev-vdW-DF2 was 50% off, and misses). The worst was four times too high, in a perfect layer that left its fragments no free site, and 3 more layers gave no value. The 10 chances that a precursor reacts at a collision were 4.2 decades off, too high in 8, which misses, and is no better than guessing one value for all (rev-vdW-DF2 was 4.0 decades off, too high in 8, and misses). About half of those references are our estimates from the dose that saturates a face, whereas the calculation is for its best site. The 12 chances that H₂ or CH₄ reacts at a collision with a metal were 1.6 decades off, too high in 12, which passes (rev-vdW-DF2 was 1.0 decades off, too high in 10, and passes). The 43 full layers' densities were 27% off, which misses. On metals the outcome was right for 42 of 43 molecules that react on heating, and 18 of 27 that leave whole, which misses. Another 5 of its slowest cases hadn't ended. No rate was checked for a precursor of Mo, Ru or Hf, on a native oxide, or for any precursor on a layer.", "The layer is one packing in a small periodic cell, on an ideal slab, and a missing molecule repeats in every cell. A real layer has a range of gaps, and boundaries and dirt, and can spread aside to make room. A co-reactant can also change it, as by hydrolysing a silane's remaining ligands. So these numbers don't say whether a real film grows. No barrier in a layer has been checked against a measurement.", "Forty cases on layers were searched again, from another seed and with twice the effort. In r²SCAN+rVV10, 76 bound states moved by 0.06 eV on average (5% of the binding), and three were lower by 0.2 to 0.9 eV. 126 reactions' tops moved by 0.15 eV (13% of their mean distance from the gas's level): 12 were lower by 0.2 to 1.3 eV, and 14 higher by 0.2 to 1.0. So the fastest rate at 250 °C moved over a hundredfold on 17 of 75 faces. Both searches share their potentials and their rules for sites, and can miss the same path.", "Outside the rates, energies are electronic ones, extrapolated to no smearing, with no zero-point, thermal or entropy terms and no spin–orbit coupling. They hold for this slab and coverage, and the slab's size wasn't varied for this case.", "These are calculated steps on ideal slabs, and no forecast of whether or where a film grows, even where the methods agree. A rule that we built on such steps called 22 of 50 published cases of selective deposition rightly (44%), where always saying “no selectivity” gets 25.", "The Si₃N₄ slab isn't in its lowest form. The values here count from the slab as it was prepared, unless they say otherwise."], "doubts": ["This is one patch of 1.2 nm² of one glass, whose sites differ from each other and from other patches'. Its top has tetrahedra that share an edge, which may be unusually reactive."], "on_the_full_layer": {"the_layer_alone": {"room_above_the_roomiest_site_Å": 3.1, "gap_eV": {"r²SCAN+rVV10": 3.98, "HSE06-D3(BJ)": 4.91}, "band_edges_from_the_vacuum_eV": {"r²SCAN+rVV10": {"highest_filled": -5.24, "lowest_empty": -1.26}, "HSE06-D3(BJ)": {"highest_filled": -5.87, "lowest_empty": -0.96}}, "dipole_e_Å": 0.0}, "binding": {"value": {"quantity": "adsorption energy of the whole precursor, which is negative where it binds", "eV": {"r²SCAN+rVV10": -1.8, "HSE06-D3(BJ)": -1.82, "optB88-vdW": -1.75, "rev-vdW-DF2": -1.51, "ωB97M-V": -1.95}, "agreement": "The slab's 5 methods with dispersion agree on the sign, and span 0.44 eV, or 24% of r²SCAN+rVV10's value."}, "held_by": "bonding of its Hf to an inhibitor's O and hydrogen bonding of its Cl to the face's H", "shortest_distances_Å": {"its Cl to the face's H": 2.47, "its Hf to an inhibitor's O": 2.2}, "height_of_its_Hf_above_the_undisturbed_layer's_highest_heavy_atom_Å": 0.5, "bader_charge_of_the_bound_molecule_e": -0.09}, "reactions": [{"sort": "exchange of its Cl with the face's N–H", "equation": "N–H* + HfCl₄ → N–HfCl₃* + HCl"}, {"sort": "an attack at the O that anchors the inhibitor, with a ligand going to the face's Si", "equation": "[C₂H₃O₂]* + HfCl₄ → Cl* + [C₂H₃O₂]HfCl₃", "outcome": "DFT converged a saddle, which in the learned potential leads from the whole precursor to the products. On the way in between the inhibitors, the potential found no hump that lay above both its own top of the reaction and a level 1.1 eV under the gas.", "values": [{"quantity": "energy of the saddle, from the layer and the gas apart", "eV": {"r²SCAN+rVV10": 1.01, "HSE06-D3(BJ)": 1.08, "optB88-vdW": 0.99, "rev-vdW-DF2": 1.18, "ωB97M-V": 0.88}, "agreement": "The slab's 5 methods with dispersion agree on the sign, and span 0.30 eV, or 30% of r²SCAN+rVV10's value."}, {"quantity": "barrier, from the bound precursor to the saddle", "eV": {"r²SCAN+rVV10": 2.82, "HSE06-D3(BJ)": 2.9, "optB88-vdW": 2.74, "rev-vdW-DF2": 2.69, "ωB97M-V": 2.83}, "agreement": "The slab's 5 methods with dispersion span 0.21 eV, or 7% of r²SCAN+rVV10's value."}, {"quantity": "reaction energy with all the products on the surface, from the layer and the gas apart", "eV": {"r²SCAN+rVV10": -0.55, "HSE06-D3(BJ)": -0.54, "optB88-vdW": -0.46, "rev-vdW-DF2": -0.3, "ωB97M-V": -0.65}, "agreement": "The slab's 5 methods with dispersion agree on the sign, and span 0.35 eV, or 64% of r²SCAN+rVV10's value."}, {"quantity": "reaction energy with its last product in the gas, from the layer and the gas apart", "eV": {"r²SCAN+rVV10": 0.19, "HSE06-D3(BJ)": 0.19, "optB88-vdW": 0.27, "rev-vdW-DF2": 0.18, "ωB97M-V": 0.21}, "agreement": "The slab's 5 methods with dispersion agree on the sign, and span 0.09 eV, or 47% of r²SCAN+rVV10's value."}], "states": [{"state": "the reaction's top", "energy_eV": 1.01, "lengths_Å": {"Hf126–O107": 2.21, "Cl127–Si71": 2.19, "Hf126–Cl127": 2.72, "O107–Si71": 2.42}, "height_of_its_Hf_above_the_undisturbed_layer's_highest_heavy_atom_Å": 0.3, "bonded_neighbours_Å": {"Si71": "N70 1.75, N66 1.78, N58 1.85, Cl127 2.19", "O107": "C106 1.30, Hf126 2.21", "Hf126": "O107 2.21, O108 2.30, O122 2.31, Cl129 2.36, Cl128 2.36, Cl130 2.40, Cl127 2.72, C106 2.58", "Cl127": "Si71 2.19, Hf126 2.72"}, "bader_charges_e": {"Si71": 3.09, "O107": -1.27, "Hf126": 2.55, "Cl127": -0.72}, "gap_eV": {"r²SCAN+rVV10": 3.28, "HSE06-D3(BJ)": 4.36}, "dipole_e_Å": -1.18}, {"state": "the products on the surface", "energy_eV": -0.55, "lengths_Å": {"Hf126–O107": 2.18, "Cl127–Si71": 2.04, "Hf126–Cl127": 4.6, "O107–Si71": 5.2}, "height_of_its_Hf_above_the_undisturbed_layer's_highest_heavy_atom_Å": 1.2, "bonded_neighbours_Å": {"Si71": "N66 1.74, N70 1.77, N58 1.81, Cl127 2.04", "O107": "C106 1.28, Hf126 2.18", "Hf126": "O108 2.16, O107 2.18, O122 2.22, Cl129 2.34, Cl128 2.37, Cl130 2.41, C106 2.54", "Cl127": "Si71 2.04"}, "bader_charges_e": {"Si71": 3.13, "O107": -1.25, "Hf126": 2.59, "Cl127": -0.78}, "gap_eV": {"r²SCAN+rVV10": 3.34, "HSE06-D3(BJ)": 4.41}, "dipole_e_Å": -0.74}, {"state": "the surface without what leaves", "energy_eV": 0.19, "lengths_Å": {"Cl127–Si71": 2.06}, "bonded_neighbours_Å": {"Si71": "N66 1.73, N70 1.76, N58 1.80, Cl127 2.06", "Cl127": "Si71 2.06"}, "bader_charges_e": {"Si71": 3.13, "Cl127": -0.79}, "gap_eV": {"r²SCAN+rVV10": 3.92, "HSE06-D3(BJ)": 4.85}, "dipole_e_Å": 0.02}]}], "rates": {"celsius": [150, 250, 350], "gas_pressure_Pa": 10, "log10_collisions_with_a_site_per_second": [4.2, 4.1, 4.1], "the_whole_molecule": {"vibrations": "estimated", "entropy_of_adsorption_J_per_mol_K_at_250_C_and_1_bar": -193, "desorption": {"log10_prefactor_per_second_at_250_C": 18.0, "arrhenius_activation_energy_eV_at_250_C": {"r²SCAN+rVV10": 1.83, "rev-vdW-DF2": 1.54, "optB88-vdW": 1.78, "HSE06-D3(BJ)": 1.85, "ωB97M-V": 1.98}, "log10_rate_constant_per_second": {"r²SCAN+rVV10": [-3.9, 0.3, 3.1], "rev-vdW-DF2": [-0.3, 3.2, 5.5], "optB88-vdW": [-3.2, 0.9, 3.6], "HSE06-D3(BJ)": [-4.0, 0.2, 3.0], "ωB97M-V": [-5.6, -1.1, 2.0], "spread": [5.3, 4.3, 3.5]}}, "log10_share_of_sites_taken_if_it_did_not_react": {"r²SCAN+rVV10": [0.0, 0.0, 0.0], "rev-vdW-DF2": [0.0, 0.0, -1.5], "optB88-vdW": [0.0, 0.0, -0.1], "HSE06-D3(BJ)": [0.0, 0.0, 0.0], "ωB97M-V": [0.0, 0.0, 0.0], "spread": [0.0, 0.0, 1.5]}}, "reactions": [{"equation": "N–H* + HfCl₄ → N–HfCl₃* + HCl"}, {"equation": "[C₂H₃O₂]* + HfCl₄ → Cl* + [C₂H₃O₂]HfCl₃, where the inhibitor's group is in square brackets", "vibrations": "estimated", "over_its_transition_state_from_the_bound_molecule": {"log10_prefactor_per_second_at_250_C": 13.1, "log10_rate_constant_per_second": {"r²SCAN+rVV10": [-21.0, -14.5, -10.0], "rev-vdW-DF2": [-19.4, -13.2, -9.0], "optB88-vdW": [-20.1, -13.7, -9.4], "HSE06-D3(BJ)": [-22.0, -15.3, -10.7], "ωB97M-V": [-21.1, -14.6, -10.1], "spread": [2.6, 2.1, 1.7]}}, "log10_rate_per_site_per_second_if_it_were_the_only_reaction": {"r²SCAN+rVV10": [-21.0, -14.5, -10.1], "rev-vdW-DF2": [-19.4, -13.3, -10.5], "optB88-vdW": [-20.1, -13.7, -9.5], "HSE06-D3(BJ)": [-22.0, -15.3, -10.8], "ωB97M-V": [-21.1, -14.6, -10.1], "spread": [2.6, 2.0, 1.3]}}]}}, "on_the_layer_with_one_molecule_missing": {"the_layer_alone": {"room_above_the_roomiest_site_Å": 3.6, "gap_eV": {"r²SCAN+rVV10": 4.02, "HSE06-D3(BJ)": 4.93}, "band_edges_from_the_vacuum_eV": {"r²SCAN+rVV10": {"highest_filled": -5.16, "lowest_empty": -1.15}, "HSE06-D3(BJ)": {"highest_filled": -5.79, "lowest_empty": -0.87}}, "dipole_e_Å": 0.08}, "binding": {"value": {"quantity": "adsorption energy of the whole precursor, which is negative where it binds", "eV": {"r²SCAN+rVV10": -2.12, "HSE06-D3(BJ)": -2.22, "optB88-vdW": -2.05, "rev-vdW-DF2": -1.77, "ωB97M-V": -2.32}, "agreement": "The slab's 5 methods with dispersion agree on the sign, and span 0.55 eV, or 26% of r²SCAN+rVV10's value."}, "held_by": "bonding of its Hf to an inhibitor's O, bonding of its Hf to the face's N and hydrogen bonding of its Cl to the face's H", "shortest_distances_Å": {"its Cl to the face's H": 2.25, "its Hf to the face's N": 2.35, "its Hf to an inhibitor's O": 2.14}, "height_of_its_Hf_above_the_undisturbed_layer's_highest_heavy_atom_Å": -0.6, "bader_charge_of_the_bound_molecule_e": -0.13}, "reactions": [{"sort": "exchange of its Cl with the face's N–H", "equation": "N–H* + HfCl₄ → N–HfCl₃* + HCl"}, {"sort": "an attack at the O that anchors the inhibitor, with a ligand going to the face's Si", "equation": "[C₂H₃O₂]* + HfCl₄ → Cl* + [C₂H₃O₂]HfCl₃", "outcome": "DFT converged a saddle, which in the learned potential leads from the whole precursor to the products. On the way in between the inhibitors, the potential found no hump that lay above both its own top of the reaction and a level 1.1 eV under the gas.", "values": [{"quantity": "energy of the saddle, from the layer and the gas apart", "eV": {"r²SCAN+rVV10": 0.25, "HSE06-D3(BJ)": 0.18, "optB88-vdW": 0.25, "rev-vdW-DF2": 0.44, "ωB97M-V": 0.05}, "agreement": "The slab's 5 methods with dispersion agree on the sign, and span 0.39 eV, or 156% of r²SCAN+rVV10's value."}, {"quantity": "barrier, from the bound precursor to the saddle", "eV": {"r²SCAN+rVV10": 2.38, "HSE06-D3(BJ)": 2.4, "optB88-vdW": 2.31, "rev-vdW-DF2": 2.21, "ωB97M-V": 2.37}, "agreement": "The slab's 5 methods with dispersion span 0.19 eV, or 8% of r²SCAN+rVV10's value."}, {"quantity": "reaction energy with all the products on the surface, from the layer and the gas apart", "eV": {"r²SCAN+rVV10": -1.29, "HSE06-D3(BJ)": -1.38, "optB88-vdW": -1.25, "rev-vdW-DF2": -1.0, "ωB97M-V": -1.46}, "agreement": "The slab's 5 methods with dispersion agree on the sign, and span 0.46 eV, or 36% of r²SCAN+rVV10's value."}, {"quantity": "reaction energy with its last product in the gas, from the layer and the gas apart", "eV": {"r²SCAN+rVV10": 0.02, "HSE06-D3(BJ)": 0.01, "optB88-vdW": 0.1, "rev-vdW-DF2": 0.02, "ωB97M-V": 0.04}, "agreement": "The slab's 5 methods with dispersion agree on the sign, and span 0.09 eV."}], "states": [{"state": "the reaction's top", "energy_eV": 0.25, "lengths_Å": {"Hf122–O110": 2.28, "Cl123–Si71": 2.31, "Hf122–Cl123": 2.66, "O110–Si71": 1.95}, "height_of_its_Hf_above_the_undisturbed_layer's_highest_heavy_atom_Å": -0.8, "bonded_neighbours_Å": {"Si71": "N66 1.78, N58 1.82, N70 1.83, O110 1.95, Cl123 2.31", "O110": "C109 1.34, Si71 1.95, Hf122 2.28", "Hf122": "O110 2.28, O111 2.33, Cl126 2.34, Cl124 2.40, Cl125 2.42, Cl123 2.66, N70 2.51, C109 2.67", "Cl123": "Si71 2.31, Hf122 2.66"}, "bader_charges_e": {"Si71": 3.1, "O110": -1.35, "Hf122": 2.51, "Cl123": -0.71}, "gap_eV": {"r²SCAN+rVV10": 3.47, "HSE06-D3(BJ)": 4.47}, "dipole_e_Å": -0.64}, {"state": "the products on the surface", "energy_eV": -1.29, "lengths_Å": {"Hf122–O110": 2.13, "Cl123–Si71": 2.05, "Hf122–Cl123": 4.45, "O110–Si71": 4.32}, "height_of_its_Hf_above_the_undisturbed_layer's_highest_heavy_atom_Å": -0.5, "bonded_neighbours_Å": {"Si71": "N66 1.73, N70 1.77, N58 1.79, Cl123 2.05", "O110": "C109 1.28, Hf122 2.13", "Hf122": "O110 2.13, O111 2.19, Cl126 2.35, Cl125 2.38, Cl124 2.41, N72 2.37, C109 2.53", "Cl123": "Si71 2.05"}, "bader_charges_e": {"Si71": 3.13, "O110": -1.24, "Hf122": 2.56, "Cl123": -0.78}, "gap_eV": {"r²SCAN+rVV10": 3.56, "HSE06-D3(BJ)": 4.62}, "dipole_e_Å": -0.65}, {"state": "the surface without what leaves", "energy_eV": 0.02, "lengths_Å": {"Cl123–Si71": 2.07}, "bonded_neighbours_Å": {"Si71": "N66 1.74, N70 1.76, N58 1.79, Cl123 2.07", "Cl123": "Si71 2.07"}, "bader_charges_e": {"Si71": 3.13, "Cl123": -0.8}, "gap_eV": {"r²SCAN+rVV10": 4.02, "HSE06-D3(BJ)": 4.93}, "dipole_e_Å": -0.03}]}], "rates": {"celsius": [150, 250, 350], "gas_pressure_Pa": 10, "log10_collisions_with_a_site_per_second": [4.2, 4.1, 4.1], "the_whole_molecule": {"vibrations": "estimated", "entropy_of_adsorption_J_per_mol_K_at_250_C_and_1_bar": -176, "desorption": {"log10_prefactor_per_second_at_250_C": 17.1, "arrhenius_activation_energy_eV_at_250_C": {"r²SCAN+rVV10": 2.1, "rev-vdW-DF2": 1.75, "optB88-vdW": 2.03, "HSE06-D3(BJ)": 2.19, "ωB97M-V": 2.29}, "log10_rate_constant_per_second": {"r²SCAN+rVV10": [-7.9, -3.1, 0.1], "rev-vdW-DF2": [-3.8, 0.2, 2.9], "optB88-vdW": [-7.1, -2.5, 0.7], "HSE06-D3(BJ)": [-9.1, -4.1, -0.7], "ωB97M-V": [-10.2, -5.0, -1.5], "spread": [6.4, 5.2, 4.4]}}, "log10_share_of_sites_taken_if_it_did_not_react": {"r²SCAN+rVV10": [0.0, 0.0, 0.0], "rev-vdW-DF2": [0.0, 0.0, 0.0], "optB88-vdW": [0.0, 0.0, 0.0], "HSE06-D3(BJ)": [0.0, 0.0, 0.0], "ωB97M-V": [0.0, 0.0, 0.0], "spread": [0.0, 0.0, 0.0]}}, "reactions": [{"equation": "N–H* + HfCl₄ → N–HfCl₃* + HCl"}, {"equation": "[C₂H₃O₂]* + HfCl₄ → Cl* + [C₂H₃O₂]HfCl₃, where the inhibitor's group is in square brackets", "vibrations": "estimated", "over_its_transition_state_from_the_bound_molecule": {"log10_prefactor_per_second_at_250_C": 13.1, "log10_rate_constant_per_second": {"r²SCAN+rVV10": [-15.7, -10.2, -6.5], "rev-vdW-DF2": [-13.7, -8.6, -5.1], "optB88-vdW": [-14.9, -9.6, -5.9], "HSE06-D3(BJ)": [-16.0, -10.4, -6.6], "ωB97M-V": [-15.6, -10.1, -6.4], "spread": [2.3, 1.8, 1.5]}}, "log10_rate_per_site_per_second_if_it_were_the_only_reaction": {"r²SCAN+rVV10": [-15.7, -10.2, -6.5], "rev-vdW-DF2": [-13.7, -8.6, -5.2], "optB88-vdW": [-14.9, -9.6, -5.9], "HSE06-D3(BJ)": [-16.0, -10.4, -6.6], "ωB97M-V": [-15.6, -10.1, -6.4], "spread": [2.3, 1.8, 1.4]}}]}}, "run_times": ["annealing of the layer with the learned potential PET-MAD and D3(BJ), 2 runs (121 to 125 atoms): 413 to 1,062 s each on 16 vCPUs (AMD EPYC).", "search for the precursor's poses on the layer with the learned potential PET-MAD and D3(BJ), 2 runs (126 to 130 atoms): 704 to 1,124 s each on 16 vCPUs (AMD EPYC, Intel Xeon).", "search for the precursor's reaction in the layer with the learned potential PET-MAD and D3(BJ), 4 runs (126 to 130 atoms): 1,802 to 4,245 s each on 16 vCPUs (AMD EPYC, Intel Xeon).", "r²SCAN+rVV10 relaxation of a molecule in the DFT code, with the learned potential PET-MAD choosing the steps, 4 runs (2 to 11 atoms): 15 to 66 s each on 8 vCPUs (AMD EPYC).", "r²SCAN+rVV10 single point of a molecule in the DFT code, with a search for lower electronic states, 4 runs (2 to 11 atoms): 16 to 78 s each on 8 vCPUs (AMD EPYC).", "r²SCAN+rVV10 relaxation, with the learned potential PET-MAD choosing the steps, 19 runs (115 to 130 atoms): 20 to 204 s each on 16 vCPUs (AMD EPYC, Intel Xeon).", "anneals by molecular dynamics, and relaxations with a learned potential, and not DFT, 6 runs (126 to 130 atoms): 143 to 192 s each on one shared H100.", "r²SCAN+rVV10 single point, with a search for lower electronic states, 16 runs (115 to 130 atoms): 39 to 129 s each on 16 vCPUs (AMD EPYC, Intel Xeon).", "r²SCAN+rVV10 search for a saddle in the DFT code, with the learned potential PET-MAD choosing the steps, 5 runs (126 to 130 atoms): 82 to 104 s each on 16 vCPUs (AMD EPYC, Intel Xeon).", "rev-vdW-DF2 single point, with a search for lower electronic states, 2 runs (121 to 125 atoms): 41 to 51 s each on 16 vCPUs (AMD EPYC).", "optB88-vdW single point, with a search for lower electronic states, 2 runs (121 to 125 atoms): 46 to 51 s each on 16 vCPUs (AMD EPYC).", "HSE06-D3(BJ) single point, with a search for lower electronic states, 2 runs (121 to 125 atoms): 12 to 18 s each on one H200.", "ωB97M-V single point, with a search for lower electronic states, 2 runs (121 to 125 atoms): 25 to 30 s each on one H200.", "rev-vdW-DF2 single point of a molecule in the DFT code, with a search for lower electronic states, 4 runs (2 to 11 atoms): 15 to 81 s each on 8 vCPUs (AMD EPYC, Intel Xeon).", "optB88-vdW single point of a molecule in the DFT code, with a search for lower electronic states, 4 runs (2 to 11 atoms): 11 to 81 s each on 8 vCPUs (AMD EPYC, Intel Xeon).", "HSE06-D3(BJ) single point of a molecule in the DFT code, with a search for lower electronic states, 2 runs (2 to 5 atoms): 14 to 31 s each on 8 vCPUs (AMD EPYC).", "ωB97M-V single point of a molecule in the DFT code, with a search for lower electronic states, 2 runs (2 to 5 atoms): 35 to 54 s each on 8 vCPUs (AMD EPYC).", "HSE06-D3(BJ) single point of a molecule in the DFT code, with a search for lower electronic states, 2 runs (11 atoms): 13 s each on one H200.", "ωB97M-V single point of a molecule in the DFT code, with a search for lower electronic states, 2 runs (11 atoms): 24 to 28 s each on one H100.", "rev-vdW-DF2 single points on 7 structures in the DFT code, with a search for lower electronic states, 2 runs (126 to 130 atoms): 405 to 444 s each on 16 vCPUs (AMD EPYC).", "optB88-vdW single points on 7 structures in the DFT code, with a search for lower electronic states, 2 runs (126 to 130 atoms): 430 to 473 s each on 16 vCPUs (AMD EPYC).", "HSE06-D3(BJ) single points on 7 structures in the DFT code, with a search for lower electronic states (130 atoms): 105 s on one H200.", "ωB97M-V single points on 7 structures in the DFT code, with a search for lower electronic states, 2 runs (126 to 130 atoms): 189 to 209 s each on one H200.", "r²SCAN+rVV10 force constants by finite differences in the DFT code, 4 runs (121 to 130 atoms): 214 to 645 s each on 16 vCPUs (AMD EPYC).", "r²SCAN+rVV10 force constants by finite differences in the DFT code (5 atoms): 127 s on 8 vCPUs (AMD EPYC).", "HSE06-D3(BJ) single points on 7 structures in the DFT code, with a search for lower electronic states (126 atoms): 100 s on one H100."]}